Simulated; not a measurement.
{"title": "GeH₄(g) + H* → GeH₃* + H₂(g), at a surface Si atom on H-covered Si(001)-2×1, strained by +1.5% in its plane", "sort": "exchange with a surface group", "process": "epitaxy on Si from the vapour, or its doping, pretreatment or contamination", "equation": "GeH₄(g) + H* → GeH₃* + H₂(g)", "surface": "H-covered Si(001)-2×1, strained by +1.5% in its plane: rows of dimers, eight to a cell. Each dangling bond bears H. The site is a surface Si atom. In the equation, * marks a group on the surface.", "molecules": ["germane"], "series": [{"series": "exchange with a surface group, as the strain changes (reaction: GeH₄(g) + H* → GeH₃* + H₂(g); crystal: Si; face: (001)-2×1; cover of the other sites: H; at a surface Si atom)", "what_changes": "the strain", "here": "strained by +1.5% in its plane"}, {"series": "exchange with a surface group, as the reaction changes (crystal: Si; face: (001)-2×1; cover of the other sites: H; strain: strained by +1.5% in its plane; at a surface Si atom)", "what_changes": "the reaction", "here": "GeH₄(g) + H* → GeH₃* + H₂(g)"}], "method": {"slab": "The slab has 7 atomic layers, and was built, before its strain, at the bulk's r²SCAN+rVV10 lattice constants. Its lowest two layers are held, as is the underside's ending of H. The top's reconstruction and cover were chosen, and weren't tested against others. For this record DFT relaxed all but the 64 held atoms of the slab's 160 (Si₁₁₂H₄₈), in a periodic cell of 15.61 by 15.61 Å at 90° (2.44 nm²) that is 27.5 Å high.", "dft": "Plane-wave PAW DFT in our DFT code, with a cutoff of 510 eV (around which the plane waves fade out), the single k-point (0.25, 0.25), Gaussian smearing of 0.02 eV and a dipole correction. Each gas is one molecule in a box, at the same cutoff. Structures were converged on r²SCAN+rVV10's own forces, to 0.03 eV/Å unless a doubt says otherwise, by our optimiser, in which a learned potential only chooses the next point. Each energy is then a single point with a search for lower electronic states, magnetic ones included. The values in HSE06-D3(BJ), rev-vdW-DF2, RPBE and ωB97M-V are such single points on r²SCAN+rVV10's structures, and not those methods' own minima or saddles. RPBE has no dispersion term, so can put a state that dispersion binds, as it does a large adsorbed molecule, far too high.", "search": "Paths were searched with the potential PET-MAD (PET-MAD-S 1.6, learned from r²SCAN without spin), with D3(BJ) added. From 2 choices of reacting atoms it relaxed 112 poses with the bonds half made, tried to climb from 16 of them to saddles, and drove the bonds from 10 other starts, and found 12 paths, repeats included. The choices were of these sorts: the two bonds swap partners; the molecule's Ge atom gives one of its own H atoms to the leaving group, and takes the surface's. 3 of the lowest paths were then tried in DFT. The record gives one that runs downhill from the gas if there is one, and otherwise the lowest, preferring those without side reactions. Each saddle has a negative curvature in DFT, and was followed down on both sides. A lower path, or another reaction altogether, may exist. Any barrier between the gas and the path's start wasn't searched for in DFT.", "clusters": "A value “on a cluster” is the slab's in ωB97M-V, plus the named method's less ωB97M-V's on H20GeSi9, which is cut from each structure around the reacting atoms, with H on its 12 cut bonds. A gas is its own cluster. Those runs are our DFT code's, all-electron and scalar-relativistic, with the functionals in x2c-TZVPPall with added diffuse functions, and with no counterpoise correction. CCSD(T) is on restricted Hartree–Fock orbitals, with a frozen core and frozen natural orbitals, in x2c-TZVPPall, and MP2 adds the step to x2c-QZVPPall with diffuse functions, without extrapolating. Whatever the cluster leaves out, such as most of a molecule's binding by dispersion, stays the hybrid's. As a test of the cut, the change from r²SCAN+rVV10 to ωB97M-V in the barrier differs by 0.04 eV between cluster and slab, or 2% of that value.", "zero_point_terms": "They are harmonic, from the vibrations of 11 atoms at and around the reacting bonds, with all the others held. Each is for r²SCAN+rVV10's own states, and needn't suit a method whose value is between others.", "warnings": "The optimiser's points go through the program's interface for dynamics, which can warn of a trajectory's energy whenever the search jumps to an unrelated structure. A real change of electronic state at a given structure shows against its single point, and is then listed as a doubt."}, "known_errors": ["This sort of step hasn't been checked against measurements. Where 17 of our saddles' energies from the gas were set against experiments, mostly for small molecules on silicon and metals, r²SCAN+rVV10 was off by 0.38 eV on average (70% of their mean size), and too low in 16. On the same structures the error was 0.30 eV (55%) in rev-vdW-DF2, 0.28 eV (51%) in RPBE.", "In 94 random steps of this kind, a second search with two to four times the tries found a path more than 0.1 eV lower, or one with no barrier, in 6, where barriers averaged 1.0 eV. Six slower ones hadn't ended, and neither search can find a mechanism that wasn't among its routes.", "On our structures, mostly of non-metals, VASP's single points repeated 133 of r²SCAN+rVV10's barriers to 0.008 eV on average (1% of their mean size), and 159 reaction energies to 0.012 eV (1%). A finer k-mesh moved such values by under 0.01 eV on average (under 1%), and by 0.17 eV at most.", "Energies are electronic ones, extrapolated to no smearing, with no zero-point, thermal or entropy terms and no spin–orbit coupling. They hold for this slab and coverage, and the slab's size wasn't varied for this case."], "doubts": ["Some of these results are doubtful; see the notes after them."], "reacting_bonds": {"site_and_mechanism": "the molecule's Ge atom gives one of its own H atoms to the leaving group, and takes the surface's", "bonds_to_form": ["Ge161–Si11", "Ge161–H159", "H163–H162"], "bonds_to_break": ["Ge161–H162", "Ge161–H163", "Si11–H159"]}, "outcome": "Three saddles were found on the path.", "values": [{"quantity": "barrier", "definition": "The energy of saddle 1 less that of the adsorbed complex. It's the path's largest rise from a minimum to a later saddle. The path itself starts 0.06 eV above the latter, and no barrier between those two was calculated.", "eV": {"r²SCAN+rVV10": 2.13, "CCSD(T) on a cluster": 2.31, "HSE06-D3(BJ)": 2.23, "rev-vdW-DF2": 2.0, "RPBE": 1.93, "ωB97M-V": 2.33}, "agreement": "The slab's 4 methods with dispersion span 0.33 eV, or 15% of r²SCAN+rVV10's value.", "zero_point_term_to_add_eV": {"r²SCAN+rVV10": -0.12}}, {"quantity": "saddle's energy from the gas", "definition": "The energy of saddle 1 less that of the reactants apart. It's negative where the saddle lies below the gas's level.", "eV": {"r²SCAN+rVV10": 1.93, "CCSD(T) on a cluster": 2.04, "HSE06-D3(BJ)": 1.92, "rev-vdW-DF2": 1.79, "RPBE": 2.11, "ωB97M-V": 2.05}, "agreement": "The slab's 4 methods with dispersion agree on the sign, and span 0.26 eV, or 13% of r²SCAN+rVV10's value. RPBE, without dispersion, has the same sign as r²SCAN+rVV10.", "zero_point_term_to_add_eV": {"r²SCAN+rVV10": -0.09}}, {"quantity": "reverse barrier", "definition": "The energy of saddle 1 less that of the path's end. It's the largest such rise on the way back from the path's end.", "eV": {"r²SCAN+rVV10": 2.25, "CCSD(T) on a cluster": 2.38, "HSE06-D3(BJ)": 2.38, "rev-vdW-DF2": 2.18, "RPBE": 2.21, "ωB97M-V": 2.34}, "agreement": "The slab's 4 methods with dispersion span 0.20 eV, or 9% of r²SCAN+rVV10's value.", "zero_point_term_to_add_eV": {"r²SCAN+rVV10": -0.02}}, {"quantity": "largest rise", "definition": "Each method's own largest rise from one state to a later one, between the reactants and the products, among the states that it calculated. In r²SCAN+rVV10 it's from the adsorbed complex to saddle 1.", "eV": {"r²SCAN+rVV10": 2.13, "CCSD(T) on a cluster": 2.31, "HSE06-D3(BJ)": 2.23, "rev-vdW-DF2": 2.0, "RPBE": 2.11, "ωB97M-V": 2.33}, "agreement": "The slab's 4 methods with dispersion span 0.33 eV, or 15% of r²SCAN+rVV10's value.", "zero_point_term_to_add_eV": {"r²SCAN+rVV10": -0.12}}, {"quantity": "adsorption energy", "definition": "The energy of the adsorbed complex less that of the reactants apart. It's negative where the gas binds, before it reacts. Only places near the reacting sites were searched.", "eV": {"r²SCAN+rVV10": -0.2, "CCSD(T) on a cluster": -0.27, "HSE06-D3(BJ)": -0.31, "rev-vdW-DF2": -0.21, "RPBE": 0.18, "ωB97M-V": -0.28}, "agreement": "The slab's 4 methods with dispersion agree on the sign, and span 0.11 eV, or 55% of r²SCAN+rVV10's value. RPBE, without dispersion, has the opposite sign to r²SCAN+rVV10.", "zero_point_term_to_add_eV": {"r²SCAN+rVV10": 0.03}}, {"quantity": "reaction energy", "definition": "The energy of the products apart less that of the reactants apart. It's negative where the step releases energy. The surface after was relaxed from this path's end, and may not be in its lowest form.", "eV": {"r²SCAN+rVV10": -0.3, "CCSD(T) on a cluster": -0.3, "HSE06-D3(BJ)": -0.41, "rev-vdW-DF2": -0.34, "RPBE": -0.1, "ωB97M-V": -0.25}, "agreement": "The slab's 4 methods with dispersion agree on the sign, and span 0.16 eV, or 53% of r²SCAN+rVV10's value. RPBE, without dispersion, has the same sign as r²SCAN+rVV10.", "zero_point_term_to_add_eV": {"r²SCAN+rVV10": -0.11}}, {"quantity": "reaction energy before anything leaves", "definition": "The energy of the path's end less that of the reactants apart.", "eV": {"r²SCAN+rVV10": -0.32, "CCSD(T) on a cluster": -0.33, "HSE06-D3(BJ)": -0.45, "rev-vdW-DF2": -0.38, "RPBE": -0.1, "ωB97M-V": -0.29}, "agreement": "The slab's 4 methods with dispersion agree on the sign, and span 0.16 eV, or 50% of r²SCAN+rVV10's value. RPBE, without dispersion, has the same sign as r²SCAN+rVV10.", "zero_point_term_to_add_eV": {"r²SCAN+rVV10": -0.07}}, {"quantity": "desorption energy of what leaves", "definition": "The energy of the products apart less that of the path's end. It includes the surface's relaxation afterwards, and no barrier to it was searched for.", "eV": {"r²SCAN+rVV10": 0.02, "CCSD(T) on a cluster": 0.04, "HSE06-D3(BJ)": 0.05, "rev-vdW-DF2": 0.04, "RPBE": 0.0, "ωB97M-V": 0.04}, "agreement": "The slab's 4 methods with dispersion agree on the sign, and span 0.03 eV.", "zero_point_term_to_add_eV": {"r²SCAN+rVV10": -0.04}}], "rate_constants": {"about": "log₁₀ of rates in s⁻¹ over one saddle at one site, by harmonic transition-state theory. Each takes its method's energies, and r²SCAN+rVV10's quantum vibrations of the atoms that the zero-point terms cover, with those under 50 cm⁻¹ raised to that. The spread is that of the methods with dispersion. It isn't the whole error, since tunnelling, other paths, anharmonic motion and the other atoms' entropy are left out. None is given where a barrier is too low for the theory, or from a molecule that the method binds by under 3kT. They haven't been checked against measurements, and aren't rates of growth or etching.", "tables": [{"of": "From the gas over saddle 1. It's for a free site and an ideal gas at 1 Torr, and holds while adsorbed molecules mostly desorb again. None is given where they would mostly fill the site.", "rates": [{"celsius": 400, "log10_per_second": {"r²SCAN+rVV10": -9.5, "CCSD(T) on a cluster": -10.3, "HSE06-D3(BJ)": -9.4, "rev-vdW-DF2": -8.5, "RPBE": -10.8, "ωB97M-V": -10.4}, "spread_in_decades": 1.9}, {"celsius": 600, "log10_per_second": {"r²SCAN+rVV10": -6.1, "CCSD(T) on a cluster": -6.7, "HSE06-D3(BJ)": -6.0, "rev-vdW-DF2": -5.3, "RPBE": -7.1, "ωB97M-V": -6.8}, "spread_in_decades": 1.5}, {"celsius": 800, "log10_per_second": {"r²SCAN+rVV10": -3.9, "CCSD(T) on a cluster": -4.4, "HSE06-D3(BJ)": -3.8, "rev-vdW-DF2": -3.2, "RPBE": -4.7, "ωB97M-V": -4.4}, "spread_in_decades": 1.2}, {"celsius": 1000, "log10_per_second": {"r²SCAN+rVV10": -2.4, "CCSD(T) on a cluster": -2.8, "HSE06-D3(BJ)": -2.3, "rev-vdW-DF2": -1.8, "RPBE": -3.1, "ωB97M-V": -2.8}, "spread_in_decades": 1.0}]}, {"of": "From the adsorbed complex over saddle 1. The molecule can desorb instead, so this doesn't rank gases by how readily they react.", "rates": [{"celsius": 400, "log10_per_second": {"r²SCAN+rVV10": null, "CCSD(T) on a cluster": -3.0, "HSE06-D3(BJ)": -2.4, "rev-vdW-DF2": -0.6, "RPBE": null, "ωB97M-V": -3.1}}, {"celsius": 600, "log10_per_second": {"r²SCAN+rVV10": null, "CCSD(T) on a cluster": 0.9, "HSE06-D3(BJ)": 1.3, "rev-vdW-DF2": null, "RPBE": null, "ωB97M-V": 0.8}}, {"celsius": 800, "log10_per_second": {"r²SCAN+rVV10": null, "CCSD(T) on a cluster": null, "HSE06-D3(BJ)": 3.7, "rev-vdW-DF2": null, "RPBE": null, "ωB97M-V": null}}]}]}, "notes": ["Where two minima follow each other on the path, the saddle between them wasn't located. They can differ in conformation or in bonding."], "states": {"about": "All of these are r²SCAN+rVV10's, unless a key names another method. An atom's number is its place in the cell, and a bonded neighbour is any atom within about 1.3 times the sum of the covalent radii, which at a saddle can be a mere contact. Energies count from the surface before the step, with any arriving gas far away. An imaginary wavenumber is from DFT's curvature along a direction that the optimiser's model gave, so its size is a lower limit. Stiff vibrations are the harmonic ones above 1300 cm⁻¹, of the atoms around the reacting bonds alone. Bader's charges are left out where their basins were doubtful, and on a slab with covalent bonds between like atoms, where their signs can mislead. Löwdin's are on another scale, and are too positive by the electrons that their orbitals miss, as their mean shows. A slab's gap and edges are those of the whole thin slab at its k-points, surface states and underside included, so they aren't the material's own. Those points omit Γ, so they can overstate even the slab's gap, and serve only to compare states. Where a molecule has no bound empty level, its LUMO is a state of its box. The dipole is the whole cell's, and is positive where its positive end is on top.", "in_order": [{"state": "the surface before the step", "is": "a minimum", "lengths_Å": {"Si11–H159": 1.49}, "stiff_vibrations_per_cm": [2152, 2159], "bonded_neighbours_Å": {"Si11": "H159 1.49, Si23 2.37, Si27 2.37, Si12 2.42", "H159": "Si11 1.49"}, "loewdin_charges_e": {"Si11": 0.15, "H159": -0.04, "mean of all atoms": 0.04}, "gap_eV": {"r²SCAN+rVV10": 1.82, "HSE06-D3(BJ)": 2.27}, "band_edges_from_the_vacuum_eV": {"r²SCAN+rVV10": {"highest_filled": -5.42, "lowest_empty": -3.6}, "HSE06-D3(BJ)": {"highest_filled": -5.66, "lowest_empty": -3.39}}, "dipole_e_Å": 0.18}, {"state": "the arriving gas", "is": "a molecule of GeH₄", "lengths_Å": {"H163–H162": 2.48, "Ge161–H162": 1.52, "Ge161–H163": 1.52}, "stiff_vibrations_per_cm": [2165, 2175, 2176, 2176], "bonded_neighbours_Å": {"Ge161": "H162 1.52, H165 1.52, H164 1.52, H163 1.52", "H162": "Ge161 1.52", "H163": "Ge161 1.52"}, "loewdin_charges_e": {"Ge161": 0.39, "H162": -0.04, "H163": -0.04, "mean of all atoms": 0.04}, "homo_lumo_gap_eV": {"r²SCAN+rVV10": 8.5, "HSE06-D3(BJ)": 8.66}}, {"state": "the adsorbed complex", "is": "a minimum off the path, the lowest that was found with the gas whole, which may lie at another site", "energy_eV": -0.2, "lengths_Å": {"H163–H162": 2.48, "Ge161–H162": 1.52, "Ge161–H163": 1.53, "Ge161–H159": 3.04, "Ge161–H154": 3.08}, "stiff_vibrations_per_cm": [2136, 2153, 2158, 2161, 2169, 2172], "bonded_neighbours_Å": {"H154": "Si10 1.49", "H159": "Si11 1.49", "Ge161": "H165 1.52, H162 1.52, H164 1.52, H163 1.53", "H162": "Ge161 1.52", "H163": "Ge161 1.53"}, "loewdin_charges_e": {"H154": -0.06, "H159": -0.06, "Ge161": 0.36, "H162": -0.04, "H163": -0.07, "mean of all atoms": 0.04}, "gap_eV": {"r²SCAN+rVV10": 1.82, "HSE06-D3(BJ)": 2.27}, "dipole_e_Å": 0.19}, {"state": "the path's start", "is": "a minimum", "energy_eV": -0.15, "lengths_Å": {"Ge161–Si11": 4.1, "Ge161–H159": 3.1, "H163–H162": 2.48, "Ge161–H162": 1.52, "Ge161–H163": 1.52, "Si11–H159": 1.49}}, {"state": "saddle 1", "is": "a saddle", "energy_eV": 1.93, "lengths_Å": {"Ge161–Si11": 4.15, "Ge161–H159": 3.21, "H163–H162": 1.25, "Ge161–H162": 1.56, "Ge161–H163": 1.7, "Si11–H159": 1.49}, "angles_deg": {"H162–Ge161–Si11": 49, "H163–Ge161–Si11": 75, "H159–Si11–Ge161": 43, "H162–Ge161–H159": 55, "H163–Ge161–H159": 67, "Si11–H159–Ge161": 119, "Ge161–H162–H163": 74, "Ge161–H163–H162": 61}, "imaginary_wavenumber_per_cm": 1153, "stiff_vibrations_per_cm": [1592, 2052, 2112, 2135, 2142, 2155], "bonded_neighbours_Å": {"Si11": "H159 1.49, Si27 2.37, Si23 2.38, Si12 2.42", "H159": "Si11 1.49", "Ge161": "H164 1.53, H165 1.53, H162 1.56, H163 1.70", "H162": "Ge161 1.56", "H163": "Ge161 1.70"}, "loewdin_charges_e": {"Si11": 0.14, "H159": -0.05, "Ge161": 0.05, "H162": 0.07, "H163": 0.08, "mean of all atoms": 0.04}, "gap_eV": {"r²SCAN+rVV10": 1.81, "HSE06-D3(BJ)": 2.27}, "dipole_e_Å": 0.16}, {"state": "intermediate 1", "is": "a minimum", "energy_eV": 1.06, "lengths_Å": {"Ge161–Si11": 3.72, "Ge161–H159": 3.12, "H163–H162": 0.74, "Ge161–H162": 2.88, "Ge161–H163": 2.98, "Si11–H159": 1.49}, "other_bonds_since_the_reactants": "Si7–Ge161 and H151–Ge161 formed"}, {"state": "intermediate 2", "is": "a minimum", "energy_eV": 1.05, "lengths_Å": {"Ge161–Si11": 3.77, "Ge161–H159": 3.15, "H163–H162": 0.74, "Ge161–H162": 5.86, "Ge161–H163": 5.23, "Si11–H159": 1.49}, "other_bonds_since_the_reactants": "Si7–Ge161 and H151–Ge161 formed"}, {"state": "saddle 2", "is": "a saddle", "energy_eV": 1.44, "lengths_Å": {"Ge161–Si11": 2.86, "Ge161–H159": 2.29, "H163–H162": 0.74, "Ge161–H162": 4.97, "Ge161–H163": 4.37, "Si11–H159": 1.52}, "angles_deg": {"H162–Ge161–Si11": 52, "H163–Ge161–Si11": 56, "H159–Si11–Ge161": 53, "H162–Ge161–H159": 24, "H163–Ge161–H159": 29, "Si11–H159–Ge161": 95, "Ge161–H162–H163": 34, "Ge161–H163–H162": 141}, "imaginary_wavenumber_per_cm": 206, "stiff_vibrations_per_cm": [1843, 1937, 1957, 2156, 4391], "bonded_neighbours_Å": {"Si11": "H159 1.52, Si27 2.39, Si23 2.39, Si12 2.40, Ge161 2.86", "H159": "Si11 1.52", "Ge161": "H164 1.57, H165 1.59, Si7 2.85, Si11 2.86", "H162": "H163 0.74", "H163": "H162 0.74"}, "loewdin_charges_e": {"Si11": 0.18, "H159": -0.04, "Ge161": 0.15, "H162": 0.03, "H163": 0.03, "mean of all atoms": 0.04}, "gap_eV": {"r²SCAN+rVV10": 1.68, "HSE06-D3(BJ)": 2.12}, "dipole_e_Å": 0.1, "other_bonds_since_the_reactants": "Si7–Ge161 formed"}, {"state": "intermediate 3", "is": "a minimum", "energy_eV": 1.04, "lengths_Å": {"Ge161–Si11": 2.61, "Ge161–H159": 1.82, "H163–H162": 0.74, "Ge161–H162": 4.27, "Ge161–H163": 3.71, "Si11–H159": 1.59}}, {"state": "saddle 3", "is": "a saddle", "energy_eV": 1.13, "lengths_Å": {"Ge161–Si11": 2.43, "Ge161–H159": 1.71, "H163–H162": 0.74, "Ge161–H162": 4.12, "Ge161–H163": 3.37, "Si11–H159": 1.8}, "angles_deg": {"H162–Ge161–Si11": 91, "H163–Ge161–Si11": 92, "H159–Si11–Ge161": 45, "H162–Ge161–H159": 45, "H163–Ge161–H159": 46, "Si11–H159–Ge161": 88, "Ge161–H162–H163": 5, "Ge161–H163–H162": 174}, "imaginary_wavenumber_per_cm": 254, "stiff_vibrations_per_cm": [1519, 2020, 2052, 2161, 4380], "bonded_neighbours_Å": {"Si11": "H159 1.80, Si23 2.37, Si27 2.39, Si12 2.43, Ge161 2.43", "H159": "Ge161 1.71, Si11 1.80", "Ge161": "H165 1.54, H164 1.55, H159 1.71, Si11 2.43", "H162": "H163 0.74", "H163": "H162 0.74"}, "loewdin_charges_e": {"Si11": 0.18, "H159": 0.01, "Ge161": 0.05, "H162": 0.03, "H163": 0.03, "mean of all atoms": 0.04}, "gap_eV": {"r²SCAN+rVV10": 1.77, "HSE06-D3(BJ)": 2.21}, "dipole_e_Å": 0.13}, {"state": "the path's end", "is": "a minimum", "energy_eV": -0.32, "lengths_Å": {"Ge161–Si11": 2.37, "Ge161–H159": 1.53, "H163–H162": 0.74, "Ge161–H162": 4.36, "Ge161–H163": 3.68, "Si11–H159": 3.24}, "stiff_vibrations_per_cm": [2117, 2131, 2132, 2149, 4413], "bonded_neighbours_Å": {"Si11": "Si27 2.37, Si23 2.37, Si12 2.41, Ge161 2.37", "H159": "Ge161 1.53", "Ge161": "H164 1.53, H165 1.53, H159 1.53, Si11 2.37", "H162": "H163 0.74", "H163": "H162 0.74"}, "loewdin_charges_e": {"Si11": 0.04, "H159": -0.04, "Ge161": 0.25, "H162": 0.04, "H163": 0.03, "mean of all atoms": 0.04}, "gap_eV": {"r²SCAN+rVV10": 1.82, "HSE06-D3(BJ)": 2.27}, "dipole_e_Å": 0.16}, {"state": "the surface after the step", "is": "a minimum", "lengths_Å": {"Ge161–Si11": 2.37, "Ge161–H159": 1.53, "Si11–H159": 3.24}, "stiff_vibrations_per_cm": [2116, 2130, 2133, 2150], "bonded_neighbours_Å": {"Si11": "Ge161 2.37, Si27 2.37, Si23 2.37, Si12 2.41", "H159": "Ge161 1.53", "Ge161": "H164 1.53, H165 1.53, H159 1.53, Si11 2.37"}, "loewdin_charges_e": {"Si11": 0.04, "H159": -0.04, "Ge161": 0.25, "mean of all atoms": 0.04}, "gap_eV": {"r²SCAN+rVV10": 1.82, "HSE06-D3(BJ)": 2.27}, "band_edges_from_the_vacuum_eV": {"r²SCAN+rVV10": {"highest_filled": -5.42, "lowest_empty": -3.6}, "HSE06-D3(BJ)": {"highest_filled": -5.67, "lowest_empty": -3.4}}, "dipole_e_Å": 0.17}, {"state": "the leaving gas", "is": "a molecule of H₂", "lengths_Å": {"H163–H162": 0.74}, "stiff_vibrations_per_cm": [4431], "bonded_neighbours_Å": {"H162": "H163 0.74", "H163": "H162 0.74"}, "loewdin_charges_e": {"H162": 0.04, "H163": 0.04, "mean of all atoms": 0.04}, "homo_lumo_gap_eV": {"r²SCAN+rVV10": 10.91, "HSE06-D3(BJ)": 11.49}}]}, "structures": {"about": "Positions in Å of the reacting groups and the atoms that hold them, with the vacuum along +z. The slab is periodic in its plane, so two bonded atoms may be printed a cell apart. The minima and saddles are r²SCAN+rVV10's.", "the path's start": "Si7 8.54 3.89 14.88; Si11 8.55 7.81 14.88; Si12 10.96 7.81 14.88; Si23 7.92 5.85 13.70; Si27 7.92 9.76 13.67; H159 8.02 7.84 16.27; Ge161 9.19 6.08 18.54; H162 9.82 5.82 17.18; H163 9.50 7.51 18.96; H164 7.69 5.88 18.44; H165 9.78 5.10 19.55", "saddle 1": "Si7 8.54 3.89 14.88; Si11 8.55 7.81 14.88; Si12 10.96 7.81 14.87; Si23 7.92 5.85 13.70; Si27 7.92 9.76 13.67; H159 8.03 7.85 16.28; Ge161 9.26 5.82 18.45; H162 10.07 6.93 17.71; H163 9.66 7.45 18.77; H164 7.82 6.31 18.63; H165 9.91 5.57 19.81", "saddle 2": "Si7 8.57 3.88 14.88; Si11 8.58 7.82 14.88; Si12 10.98 7.82 14.88; Si23 7.90 5.85 13.71; Si27 7.92 9.77 13.67; H159 8.05 8.00 16.30; Ge161 8.44 5.84 16.94; H162 5.85 10.07 16.54; H163 5.83 9.35 16.69; H164 6.88 5.86 16.75; H165 8.42 5.84 18.53", "saddle 3": "Si7 8.54 3.89 14.88; Si11 8.54 7.77 14.87; Si12 10.97 7.82 14.87; Si23 7.91 5.83 13.67; Si27 7.93 9.75 13.68; H159 7.18 8.18 15.98; Ge161 7.93 7.18 17.15; H162 5.12 10.18 17.28; H163 5.61 9.62 17.31; H164 6.56 6.46 17.20; H165 7.82 8.39 18.10", "the path's end": "Si7 8.54 3.90 14.88; Si11 8.54 7.80 14.88; Si12 10.96 7.80 14.87; Si23 7.92 5.85 13.68; Si27 7.92 9.75 13.67; H159 6.23 8.08 17.13; Ge161 7.74 7.87 17.11; H162 5.82 11.53 18.50; H163 6.33 10.98 18.46; H164 8.05 6.57 17.85; H165 8.39 9.02 17.87"}, "notes_on_the_results": {"doubts": ["Another proposed path, which might be lower, came to nothing in DFT. A fragment took another site first."]}, "run_times": ["relaxations with the learned potential PET-MAD and D3(BJ) (160 atoms): 24 s on 8 vCPUs (Intel Xeon).", "search for the step's paths with the learned potential PET-MAD and D3(BJ) (165 atoms): 3,036 s on 16 vCPUs (AMD EPYC).", "r²SCAN+rVV10 relaxation in our DFT code, with the learned potential PET-MAD choosing the steps, 5 runs (160 to 165 atoms): 60 to 349 s each on 16 vCPUs (AMD EPYC, Intel Xeon).", "r²SCAN+rVV10 single point in our DFT code, with a search for lower electronic states, 13 runs (160 to 165 atoms): 109 to 451 s each on 16 vCPUs (AMD EPYC, Intel Xeon).", "r²SCAN+rVV10 relaxation of a molecule in our DFT code, with the learned potential PET-MAD choosing the steps, 2 runs (2 to 5 atoms): 18 to 27 s each on 8 vCPUs (AMD EPYC, Intel Xeon).", "r²SCAN+rVV10 single point of a molecule in our DFT code, with a search for lower electronic states, 2 runs (2 to 5 atoms): 19 to 40 s each on 8 vCPUs (AMD EPYC, Intel Xeon).", "r²SCAN+rVV10 search for saddles and their ends in our DFT code, with the learned potential PET-MAD choosing the steps (165 atoms): 6,960 s on 16 vCPUs (AMD EPYC).", "rev-vdW-DF2 single point of a molecule in our DFT code, with a search for lower electronic states, 2 runs (2 to 5 atoms): 11 to 16 s each on 8 vCPUs (AMD EPYC, Intel Xeon).", "RPBE single point of a molecule in our DFT code, with a search for lower electronic states, 2 runs (2 to 5 atoms): 6 to 8 s each on 8 vCPUs (AMD EPYC, Intel Xeon).", "HSE06-D3(BJ) single point of a molecule in our DFT code, with a search for lower electronic states, 2 runs (2 to 5 atoms): 16 to 19 s each on 8 vCPUs (AMD EPYC, Intel Xeon).", "ωB97M-V single point of a molecule in our DFT code, with a search for lower electronic states, 2 runs (2 to 5 atoms): 36 to 50 s each on 8 vCPUs (AMD EPYC, Intel Xeon).", "rev-vdW-DF2 single point in our DFT code, with a search for lower electronic states (160 atoms): 132 s on 16 vCPUs (AMD EPYC).", "RPBE single point in our DFT code, with a search for lower electronic states (160 atoms): 125 s on 16 vCPUs (Intel Xeon).", "HSE06-D3(BJ) single point in our DFT code, with a search for lower electronic states (160 atoms): 25 s on one H200.", "a run of our DFT code that needed more memory, 2 runs (160 to 163 atoms): 2,070 to 2,258 s each on 16 vCPUs (Intel Xeon).", "ωB97M-V single point in our DFT code, with a search for lower electronic states (160 atoms): 78 s on one H100.", "rev-vdW-DF2 single points on 6 structures in our DFT code, with a search for lower electronic states (165 atoms): 2,267 s on 16 vCPUs (Intel Xeon).", "RPBE single points on 6 structures in our DFT code, with a search for lower electronic states (165 atoms): 293 s on 16 vCPUs (AMD EPYC).", "HSE06-D3(BJ) single points on 6 structures in our DFT code, with a search for lower electronic states (165 atoms): 11,879 s on 16 vCPUs (Intel Xeon).", "ωB97M-V single points on 6 structures in our DFT code, with a search for lower electronic states (165 atoms): 14,587 s on 32 vCPUs (Intel Xeon).", "r²SCAN+rVV10 force constants by finite differences in our DFT code, 7 runs (160 to 165 atoms): 749 to 4,016 s each on 16 vCPUs (AMD EPYC, Intel Xeon, Intel Xeon Platinum 8488C).", "r²SCAN+rVV10 force constants by finite differences in our DFT code, 2 runs (2 to 5 atoms): 39 to 53 s each on 8 vCPUs (AMD EPYC, Intel Xeon).", "single points of a molecule or a capped cluster in HSE06-D3(BJ), ωB97M-V, r²SCAN+rVV10, in a triple-zeta basis, in our DFT code, 9 runs (2 to 30 atoms): 4 to 88 s each on 8 vCPUs (AMD EPYC, AMD EPYC 9755).", "CCSD(T) of a molecule or a capped cluster in a triple-zeta basis, with MP2 in a quadruple-zeta one, in our DFT code, 7 runs (25 to 30 atoms): 145 to 827 s each on 32 vCPUs (AMD EPYC 9755, Intel Xeon).", "CCSD(T) of a molecule or a capped cluster in a triple-zeta basis, with MP2 in a quadruple-zeta one, in our DFT code, 2 runs (2 to 5 atoms): 5 s each on 8 vCPUs (AMD EPYC, AMD EPYC 9755)."]}